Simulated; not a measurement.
{"formula": "LaCrO3", "space_group": "R-3c", "property": "phonon spectrum", "method": {"name": "harmonic phonons by finite displacements in r²SCAN+U", "program": "The DFT code for the forces and phonopy 4.13 for the interpolation, with our own scripts for the force constants and sums", "known_error": "In our tests of r²SCAN on magnetic insulators, mostly with a U, the highest optical frequency at Γ, without any longitudinal shift, was typically 1% from the measured one and at worst 35% (17 crystals), and the entropy, which lacks the spins' part, up to 22% too low (4)."}, "notes": ["The force constants are from frozen waves at 4 distinct wavevectors, on a superlattice that is at least 10 Å across.", "The LO–TO splitting is from Born charges and ε∞ found by perturbation theory with PBEsol+U, on the crystal as relaxed in PBEsol+U, with a U of 2.8 eV on Cr, so the longitudinal modes and the highest frequency are less sure than the rest.", "The sums over the modes are given whether or not the crystal survives to each temperature, and leave out anharmonicity, thermal expansion and the spins' part.", "An instability between the calculated wavevectors could be missed, as could a weak one to a uniform strain.", "The Debye temperature is that of a Debye spectrum with the same mean frequency, and can lie far from the usual one, which rests on the sound waves.", "The dispersion's lines are in the reciprocal axes of the conventional cell, and run from Γ up to the wave that doubles the primitive cell. A point with * is interpolated, which is least sure for the lowest branches, and can make a real mode imaginary. At ζ = 0 the longitudinal modes have their shift for that direction.", "Wavevectors q are in the reciprocal axes of the conventional cell.", "The remaining notes are on the crystal's structure and ground state.", "In our tests on oxides, the gap in r²SCAN with a U missed measured ones by 0.5 eV on average, and was about as often too wide as too narrow.", "r²SCAN+U can choose the wrong magnetic order, or give one to a crystal that really has none."], "values": {"has_imaginary_modes": false, "highest_frequency_cm-1": 744, "optical_frequencies_at_gamma_cm-1": [45, 45, 116, 125, 168, 168, 168, 168, 272, 272, 279, 344, 370, 375, 375, 377, 396, 396, 406, 427, 427, 552, 574, 574, 595, 595, 744], "frequencies_at_zone_boundary_cm-1": {"q = (0, 1/2, 1)": [63, 84, 104, 114, 121, 131, 187, 189, 193, 243, 243, 267, 283, 299, 320, 320, 349, 354, 358, 391, 415, 437, 488, 522, 557, 560, 569, 595, 690, 722], "q = (1/2, 0, 1/2)": [89, 89, 107, 107, 123, 123, 162, 162, 192, 192, 262, 262, 283, 283, 322, 322, 360, 360, 372, 372, 408, 408, 505, 505, 581, 581, 587, 587, 727, 727], "q = (0, 0, 3/2)": [111, 111, 111, 111, 122, 122, 203, 203, 203, 203, 278, 278, 323, 323, 323, 323, 327, 327, 410, 410, 410, 410, 449, 449, 587, 587, 587, 587, 721, 721]}, "dispersion_cm-1": {"(ζ, 0, 0)": {"ζ = 0": [0, 0, 0, 45, 45, 116, 125, 167, 168, 168, 215, 272, 272, 279, 344, 370, 375, 377, 378, 396, 406, 427, 427, 484, 552, 574, 595, 595, 694, 744], "ζ = 3/4*": [86, 99, 103, 114, 131, 134, 175, 191, 196, 199, 233, 284, 290, 298, 323, 337, 357, 360, 369, 390, 409, 409, 482, 486, 567, 583, 588, 589, 708, 728], "ζ = 3/2": [63, 84, 104, 114, 121, 131, 187, 189, 193, 243, 243, 267, 283, 299, 320, 320, 349, 354, 358, 391, 415, 437, 488, 522, 557, 560, 569, 595, 690, 722]}, "(ζ, ζ, 0)": {"ζ = 0": [0, 0, 0, 45, 45, 116, 125, 167, 168, 168, 215, 272, 272, 279, 344, 370, 375, 377, 378, 396, 406, 427, 427, 484, 552, 574, 595, 595, 694, 744], "ζ = 1/3*": [77, 90, 95, 106, 127, 137, 165, 196, 199, 225, 254, 256, 268, 293, 301, 339, 350, 360, 370, 393, 410, 415, 507, 512, 560, 570, 582, 589, 716, 720], "ζ = 1/2": [63, 84, 104, 114, 121, 131, 187, 189, 193, 243, 243, 267, 283, 299, 320, 320, 349, 354, 358, 391, 415, 437, 488, 522, 557, 560, 569, 595, 690, 722]}, "(0, 0, ζ)": {"ζ = 0": [0, 0, 0, 45, 45, 116, 167, 167, 168, 168, 205, 272, 272, 279, 370, 375, 375, 377, 396, 396, 401, 406, 427, 427, 574, 574, 595, 595, 676, 744], "ζ = 3/4*": [75, 75, 101, 101, 112, 114, 175, 175, 187, 187, 212, 288, 288, 291, 334, 359, 359, 372, 398, 398, 424, 424, 426, 428, 574, 574, 597, 597, 690, 740], "ζ = 3/2": [111, 111, 111, 111, 122, 122, 203, 203, 203, 203, 278, 278, 323, 323, 323, 323, 327, 327, 410, 410, 410, 410, 449, 449, 587, 587, 587, 587, 721, 721]}}, "density_of_states": {"bin_width_cm-1": 40, "percent_of_modes": [0, 3, 12, 6, 9, 5, 6, 9, 9, 9, 6, 1, 5, 0, 13, 0, 0, 4, 3]}, "mean_frequency_cm-1": 338, "mean_frequency_by_element_cm-1": {"La": 128, "Cr": 330, "O": 411}, "debye_temperature_of_the_mean_frequency_K": 649, "widest_gap_cm-1": 77, "branch_groups": [{"branches": 24, "range_cm-1": [0, 522], "kinetic_energy_percent": {"O": 52, "La": 25, "Cr": 23}}, {"branches": 4, "range_cm-1": [552, 599], "kinetic_energy_percent": {"O": 92}}, {"branches": 2, "range_cm-1": [676, 744], "kinetic_energy_percent": {"O": 94}}], "zero_point_energy_meV_per_atom": 62.9, "vibrational_free_energy_meV_per_atom": {"50 K": 63, "100 K": 61, "200 K": 51, "298 K": 34, "600 K": -55, "1000 K": -230}, "vibrational_entropy_J_per_K_mol_atoms": {"50 K": 1.3, "100 K": 5.1, "200 K": 13.3, "298 K": 20.4, "600 K": 35.6, "1000 K": 47.8}, "isochoric_heat_capacity_J_per_K_mol_atoms": {"50 K": 3.1, "100 K": 8.2, "200 K": 15.7, "298 K": 19.5, "600 K": 23.3, "1000 K": 24.3}, "isochoric_specific_heat_at_298_K_J_per_g_K": 0.409, "mean_on_site_force_constant_N_per_m": {"La": 174, "Cr": 379, "O": 188}, "rms_displacement_along_one_axis_at_298_K_Å": {"La": 0.07, "Cr": 0.052, "O": 0.087}, "rms_displacement_along_one_axis_at_0_K_Å": {"La": 0.033, "Cr": 0.034, "O": 0.058}, "rms_displacement_by_axis_at_298_K_Å": {"La": {"c": 0.073, "perpendicular to c": 0.069}, "Cr": {"c": 0.053, "perpendicular to c": 0.052}, "O": {"c": 0.095, "perpendicular to c": 0.082}}}, "measured": ["Measured on LaCrO3 (Pnma): heat capacity 110.53 J/(mol K), or 22.106 J/(K·mol of atoms) (300 K).", "Measured on LaCrO3 (Pnma): heat capacity 110.53 J/(mol K) (300 K)."], "structure": {"cell": {"a": 5.534, "c": 13.298}, "sites": [["La", "6a", 0, 0, 0.25], ["Cr", "6b", 0, 0, 0], ["O", "18e", 0.438, 0, 0.25]], "relaxed_in": "r²SCAN+U (U = 1 eV on Cr)", "starting_structure": "a calculated one from the Materials Project"}, "ground_state": {"method": "r²SCAN+U", "program": "dft", "energy_above_hull_meV_per_atom": 0, "magnetic_order": "antiferromagnetic"}, "notes_on_the_results": {"notes": ["The optical frequencies at Γ are without the shift of the longitudinal modes, which takes none above the highest.", "The zone's boundary is listed only where a wave doubles the cell. The softest mode there has 71% of its kinetic energy on La and 29% on O. O moves furthest.", "The forces are those of its calculated antiferromagnetic order at 0 K."]}, "run_times": {"this_property": ["r²SCAN+U single point, 9 runs (10 atoms, 128 k-points, spin-polarised): 14 to 42 s each on 4 vCPUs (AMD EPYC), summing to 5.2 min.", "r²SCAN+U single point, 21 runs (20 atoms, 64 k-points, spin-polarised): 21 to 49 s each on 16 vCPUs (AMD EPYC), summing to 10 min.", "PBEsol+U single point, 2 runs (10 atoms, spin-polarised): 7 s (80 k-points) and 12 s (7×7×7 k-mesh) on 4 vCPUs (AMD EPYC).", "PBEsol+U relaxation (10 atoms, 80 k-points, spin-polarised, 6 steps): 10 s on 4 vCPUs (AMD EPYC).", "PBEsol+U single point with band energies (10 atoms, 7×7×7 k-mesh, bands at 92 k-points, spin-polarised): 13 s on 16 vCPUs (AMD EPYC).", "PBEsol+U single point with band energies (10 atoms, 7×7×7 k-mesh, bands at 22 k-points, spin-polarised): 14 s on 4 vCPUs (AMD EPYC).", "PBEsol+U DFPT permittivity and Born charges with their ground state (10 atoms, 5×5×5 k-mesh, spin-polarised): 72 s on 16 vCPUs (AMD EPYC).", "phonopy, phonon spectrum and thermal properties from given force constants (10 atoms): 3 s on 4 vCPUs (AMD EPYC).", "phonopy, phonon density of states from given force constants (10 atoms): 2 s on 4 vCPUs (AMD EPYC).", "phonopy, phonon dispersion from given force constants (10 atoms): 2 s on 4 vCPUs (AMD EPYC).", "Together these used 3.4 vCPU-hours."]}}